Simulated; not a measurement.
{"formula": "AgCu3F7", "space_group": "P-1", "property": "relaxed structure and formation energy", "method": {"name": "r²SCAN", "program": "dft", "known_error": "On oxides and halides in our tests, it missed measured formation enthalpies by 0.07 eV per atom and volumes by 1% on average. Its competing phases and elements may have used any of our builds. Put on one zero, their energies agreed within 0.13 meV per atom in nine of ten, but about one magnetic run in fifty ended in another state."}, "notes": ["DFT took every step of the relaxation. No distortion of lower symmetry was looked for, except any that an order of spins or orbitals brings, so the crystal may be unstable against one.", "The hull is built from a list of measured and predicted phases of these elements, in the same method. Most of those were relaxed by a learned potential and then loosely by DFT, which in a few left the potential's cell as it was.", "In our tests the cohesive energies of 22 transition metals missed by 0.4 eV per atom on average, and a compound carries its elements' errors in proportion.", "A label such as Cu1 counts that element's sites, in the structure's order.", "The formation energy is relative to fcc Ag, fcc Cu and F₂ molecules.", "Our list of phases has no other structure of this formula, so none was compared.", "Its gap is called direct or indirect in the zone of the magnetic cell, which is twice as large as the crystal's primitive cell and folds its bands.", "r²SCAN can choose the wrong magnetic order, or give one to a crystal that really has none."], "caution": "Some of these results are doubtful; see the notes after them.", "values": {"formation_energy_eV_per_atom": -1.64, "energy_above_hull_meV_per_atom": 77, "cohesive_energy_eV_per_atom": 3.52, "band_gap_eV": 0.97, "gap_is_direct": false, "least_direct_gap_eV": 1.04, "density_g_per_cm3": 5.14, "volume_Å3_per_atom": 12.68, "magnetic_order": "antiferromagnetic", "kind_of_order_is_decided_in_this_method": true, "net_moment_μB_per_formula_unit": 0.0, "dimensions_of_bonding": 3, "is_polar": false, "nearest_neighbours_Å": {"Cu–F": 1.9, "Ag–F": 2.39}, "neighbours": {"Ag": "8 F at 2.39 to 2.78 Å", "Cu1 and Cu2": "6 F (4 at 1.90 to 1.95 and 2 at 2.33 to 2.45 Å)", "F1": "2 Cu at 1.95 Å (180° apart) and 2 Ag at 2.78 Å", "F2": "2 Cu at 1.90 and 1.91 Å (110° apart) and 1 Ag at 2.39 Å", "F3": "3 Cu (1 at 1.91, 1 at 2.33 and 1 at 2.35 Å) and 1 Ag at 2.42 Å", "F4": "3 Cu (1 at 1.93, 1 at 1.94 and 1 at 2.45 Å, the nearest two 118° apart) and 1 Ag at 2.56 Å"}, "shortest_distances_of_other_pairs_Å": {"Cu–Cu": 3.12, "Ag–Cu": 3.32}, "lowest_mixture_of_other_formulas": [{"formula": "CuF2", "space_group": "P2_1/c", "share_of_atoms": 0.545, "formation_energy_eV_per_atom": -1.833, "structure_is_from": "the Materials Project"}, {"formula": "AgCuF3", "space_group": "P-1", "share_of_atoms": 0.455, "formation_energy_eV_per_atom": -1.578, "structure_is_from": "the Materials Project"}], "energy_above_that_mixture_meV_per_atom": 77}, "structure": {"cell": {"a": 5.299, "b": 5.318, "c": 5.569, "alpha": 70.73, "beta": 70.38, "gamma": 82.45}, "sites": [["Ag", "1a", 0, 0, 0], ["Cu", "1e", 0.5, 0.5, 0], ["Cu", "2i", 0.3178, 0.7686, 0.4543], ["F", "1b", 0, 0, 0.5], ["F", "2i", 0.1999, 0.6168, 0.2454], ["F", "2i", 0.3347, 0.3375, 0.7391], ["F", "2i", 0.4353, 0.816, 0.7308]], "relaxed_in": "r²SCAN", "before_relaxation": {"source": "a calculated one from the Alexandria database", "space_group": "C2/m", "cell": {"a": 8.302, "b": 7.105, "c": 5.805, "beta": 120.31}, "sites": [["Ag", "2a", 0, 0, 0], ["Cu", "2b", 0, 0.5, 0], ["Cu", "4h", 0, 0.2814, 0.5], ["F", "2c", 0, 0, 0.5], ["F", "4i", 0.3274, 0, 0.2538], ["F", "8j", 0.0966, 0.2972, 0.2592]]}}, "notes_on_the_results": {"notes": ["The crystal's relaxation began in space group C2/m with 11 atoms in the primitive cell, and didn't keep that symmetry.", "Through its 8 F, Ag shares edges with 8 Cu, and corners with 2 Ag and 4 Cu. Through its 6 F, Cu1 shares edges with 2 Ag and 4 Cu, and corners with 2 Ag and 2 Cu (Cu–F–Cu 126°). Through its 6 F, Cu2 shares edges with 3 Ag and 4 Cu, and corners with 1 Ag and 2 Cu (Cu–F–Cu 126 to 180°).", "Without a U, the gap in r²SCAN of a compound with moments on an open d shell can be several times too narrow."]}, "run_times": {"relaxation_and_ground_state": ["The learned potential PET-MAD, first guess at the structure, which DFT may not use (11 atoms): 16 s on 4 vCPUs (Intel Xeon).", "r²SCAN single point, 2 runs (11 atoms, spin-polarised): 12 s (60 k-points) and 12 s (75 k-points) on 4 vCPUs (AMD EPYC).", "r²SCAN relaxation, 2 runs (11 atoms, spin-polarised): 11 s (75 k-points, 7 steps) and 33 s (256 k-points, 14 steps) on 16 vCPUs (AMD EPYC).", "r²SCAN relaxation, 7 runs (spin-polarised): from 5 s (11 atoms, 80 k-points, 2 steps) to 79 s (22 atoms, 80 k-points, 11 steps) on 16 vCPUs (AMD EPYC), summing to 4.0 min.", "r²SCAN single point, 31 runs (spin-polarised): from 10 s (11 atoms, 288 k-points) to 33 s (22 atoms, 144 k-points) on 16 vCPUs (AMD EPYC), summing to 7.6 min.", "r²SCAN single point, 12 runs (11 atoms, light settings): from 9 s (147 k-points) to 21 s (147 k-points, spin-polarised) on 4 vCPUs (AMD EPYC), summing to 2.9 min.", "r²SCAN single point with band energies, 2 runs (22 atoms, 144 k-points, spin-polarised): 45 s (bands at 59 k-points) and 57 s (bands at 267 k-points) on 16 vCPUs (AMD EPYC).", "Together these used 4.0 vCPU-hours."]}}